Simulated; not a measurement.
{"formula": "TiOsGe", "space_group": "Ima2", "property": "Mössbauer parameters", "of": {"nucleus": "189Os"}, "method": {"name": "r²SCAN", "program": "dft", "known_error": "These runs use's own PAW data, which differ from the ground state's."}, "notes": ["The parameters are for atoms at rest. Velocities are for the γ ray of 36.2 keV. The coupling is eQVzz, for the ground level's tabulated quadrupole moment Q of +860 mb (Stone, IAEA, INDC(NDS)-0833, 2021). A site's number counts its element's sites in the structure's order.", "The isomer shift is against a source of ¹⁸⁹Ir, from the density at the nucleus by a straight line that is fitted to the measured shifts of 5 sites. So few sites, none of them in an alloy, make the known error itself unsure, and three of them are complex ions, which we calculated in salts of our own choice. We haven't compared this nucleus's calculated couplings with measured ones.", "Spin–orbit coupling is left out, which can move the gradients at and beside Os. In our tests it moved some heavy elements' by next to nothing, and Bi's in Bi₂Se₃ by over half."], "structure": {"cell": {"a": 7.227, "b": 11.333, "c": 6.577}, "sites": [["Ti", "4b", 0.25, 0.0008, 0], ["Ti", "4b", 0.25, 0.2294, 0.3445], ["Ti", "4b", 0.25, 0.6948, 0.881], ["Os", "4a", 0, 0, 0.3305], ["Os", "8c", 0.0414, 0.6262, 0.2081], ["Ge", "4b", 0.25, 0.0387, 0.5895], ["Ge", "8c", 0.0065, 0.6671, 0.5801]], "relaxed_in": "r²SCAN", "starting_structure": "a calculated one from the Materials Project"}, "values": {"sites": {"Os1": {"isomer_shift_mm_per_s": 0.28, "quadrupole_coupling_mm_per_s": 14.61, "Vzz_1e21_V_per_m2": 20.5, "asymmetry": 0.16, "Vzz_axis": "at 80° to its shortest bond (to Ge)"}, "Os2": {"isomer_shift_mm_per_s": 0.21, "quadrupole_coupling_mm_per_s": 4.97, "Vzz_1e21_V_per_m2": 6.98, "asymmetry": 0.43, "Vzz_axis": "at 66° to its shortest bond (to Ge)"}}, "mean_isomer_shift_mm_per_s": 0.24}, "ground_state": {"method": "r²SCAN", "program": "dft", "energy_above_hull_meV_per_atom": 0, "magnetic_order": "none"}, "notes_on_the_results": {"notes": ["By Löwdin's projections in the DFT code, Os1's d orbitals hold 7.18 electrons, and dxy + dx²−y² − (dxz + dyz)/2 − dz² is −0.10, with z along the axis of Vzz; Os2's d orbitals hold 7.16 electrons, and dxy + dx²−y² − (dxz + dyz)/2 − dz² is +0.02, with z along the axis of Vzz. These counts move charge from anions to cations, so they compare only between sites with like neighbours, and to about 0.03 electron. A positive imbalance makes Vzz more positive, but uneven p orbitals, which aren't counted, often outweigh it."]}, "run_times": {"this_property": ["r²SCAN single point with electric field gradients (18 atoms, 720 k-points): 4.0 min on 4 vCPUs (Intel Xeon).", "r²SCAN single point with electric field gradients on a coarser k-mesh as a check (18 atoms, 384 k-points): 2.1 min on 4 vCPUs (Intel Xeon).", "r²SCAN single point (18 atoms, 384 k-points): 42 s on 16 vCPUs (AMD EPYC).", "Together these used 36 vCPU-minutes."]}}